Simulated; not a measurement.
{"formula": "NaCdMnCl5", "space_group": "C2/c", "property": "refractive index and optical absorption", "method": {"name": "r²SCAN+U+rVV10 by independent particles, moved to HSE06's gap, without excitons, local fields, phonons or spin–orbit coupling", "program": "dft", "known_error": "We have no test on magnets, and in our tests on 54 other crystals with direct gaps over 1.2 eV, it missed the refractive index measured below the gap by 3% on average."}, "notes": ["In a magnet one shift for all transitions is crude, and those within an ion's own shell, which colour many such crystals, are missing.", "The onsets share the error of HSE06's gap. We have no test on such salts of divalent manganese, and in our tests on ten ionic halides without moments, to which it gave 4 to 6 eV, HSE06 was 1.1 to 2.6 eV narrower than the measured band gap.", "The remaining notes are on the crystal's structure and ground state.", "In our tests on five chlorides and bromides, the gap in r²SCAN with a U was up to 1.5 eV too narrow.", "r²SCAN+U+rVV10 can choose the wrong magnetic order, or give one to a crystal that really has none."], "values": {"refractive_index_at_long_wavelengths": 1.73, "electronic_permittivity": 3.0, "refractive_index_at_589_nm": 1.76, "refractive_index_at_589_nm_by_polarisation": {"perpendicular to the bc plane": 1.75, "along b": 1.77, "along c": 1.77}, "birefringence_at_long_wavelengths": 0.013, "birefringence_at_589_nm": 0.015, "abbe_number": 36, "onset_of_direct_absorption_at_1_per_μm_eV": 4.81, "onset_above_band_gap_eV": 0.16, "onset_of_direct_absorption_at_10_per_μm_eV": 5.56, "direct_absorption_at_589_nm_per_μm": 0, "efficiency_of_an_ideal_solar_cell_0.5_μm_thick_by_direct_absorption_percent": 0.0}, "structure": {"cell": {"a": 8.357, "b": 11.44, "c": 9.212, "beta": 112.01}, "sites": [["Na", "4e", 0, 0.3511, 0.25], ["Cd", "4a", 0, 0, 0], ["Mn", "4e", 0, 0.6846, 0.25], ["Cl", "4e", 0, 0.0995, 0.25], ["Cl", "8f", 0.1487, 0.1957, 0.6346], ["Cl", "8f", 0.1739, 0.4398, 0.9531]], "relaxed_in": "r²SCAN+U+rVV10 (U = 1.7 eV on Mn)", "starting_structure": "a calculated one from the Alexandria database"}, "ground_state": {"method": "r²SCAN+U+rVV10", "program": "dft", "energy_above_hull_meV_per_atom": 69, "magnetic_order": "antiferromagnetic"}, "notes_on_the_results": {"notes": ["Every transition is moved up by 0.77 eV, which makes the least direct gap 4.64 eV, as in HSE06. That is also its band gap.", "The transition across r²SCAN+U+rVV10's least direct gap is forbidden or nearly so: its Kane energy 2|p|²/m is under 0.01 eV. The first transition at that point whose mean Kane energy is 1 eV or more lies 0.10 eV higher.", "Some polarisation reaches 1 per μm at 4.75 eV, and at 4.96 eV all of them do, a spread of 0.21 eV. The first polarisation lies at 50° from a and the last along b, 90° apart.", "Up to 12 eV, the mean ε₂, smoothed by 0.1 eV, has peaks of 2.7 at 7.3 eV and 3.9 at 9.2 eV."]}, "run_times": {"this_property": ["HSE06 single point with band energies (32 atoms, 8 k-points, bands at 4 k-points, spin-polarised): 67 s on 32 vCPUs (Intel Xeon).", "r²SCAN+U+rVV10 single point with independent-particle optics (32 atoms, 48 k-points, 24-point k-mesh for the optics, 326 bands, k·p interpolation between the k-points, spin-polarised): 5.5 min on 16 vCPUs (Intel Xeon).", "r²SCAN+U+rVV10 single point with independent-particle optics (32 atoms, 48 k-points, 1 k-point for the optics, 94 empty bands, spin-polarised): 1.7 min on 16 vCPUs (Intel Xeon).", "Together these used 2.5 vCPU-hours."]}}